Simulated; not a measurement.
{"formula": "Ba2Ca3Bi4", "space_group": "P2_1/c", "property": "Seebeck coefficient against doping and temperature", "of": {"carriers": "electrons"}, "method": {"name": "Boltzmann equation at a constant relaxation time, on r²SCAN's bands with spin–orbit coupling and without rVV10", "program": "The DFT code and BoltzTraP2 26.3.1", "known_error": "In our tests on 18 doped crystals with gaps under 1 eV in r²SCAN, it missed 76 measured coefficients by 24 μV/K in the median, and nine in ten by under 100. Our checks add no k-points between the lines that a note describes, so a value can occasionally be off by several times what they show, above all where many bands cross near an edge, as in a supercell."}, "notes": ["The undoped values hang on the gap, and the coefficient above all on the assumption that electrons and holes have the same relaxation time.", "Each mass is that of one parabolic band with as many electrons and the same conductivity or Seebeck coefficient. Those are of the electrons alone, and count the undoped crystal's own among them.", "The values without an axis are for grains of all orientations side by side. In so low a symmetry the axes are the conductivity's principal ones, which are found anew at each doping and temperature.", "While one sign of carrier conducts, the coefficient depends on how the relaxation time changes with energy, and not on its length. The second set of values has scattering in proportion to the density of states, which in doped crystals missed measurements by more, nearly always falling short, and sometimes had the wrong sign.", "The highest power factor is sought among the dopings of 10¹⁷ to 10²¹ per cm³ that give the coefficient the carriers' own sign, and leave the Fermi level within 0.5 eV of the gap.", "Doping only moves the Fermi level in the static crystal's bands, which is crude at 10²¹ per cm³. Phonon drag and polarons are left out, and whether the crystal can be so doped or so heated isn't calculated.", "The remaining notes are on the crystal's structure and ground state.", "The ground state's two gaps alone don't show whether spin–orbit coupling has inverted the bands.", "Without spin–orbit coupling, the gap in r²SCAN+rVV10 of a compound of Pb, Bi or Po can be far wider than the real one, as it is in PbTe and Bi₂Te₃.", "With spin–orbit coupling a gap in r²SCAN+rVV10 is usually too narrow, unless the bands are inverted, so it needn't be nearer the real one than the gap without."], "caution": "Some of these results are doubtful; see the notes after them.", "structure": {"cell": {"a": 8.363, "b": 9.279, "c": 8.704, "beta": 108.44}, "sites": [["Ba", "4e", 0.305, 0.1789, 0.445], ["Ca", "2a", 0, 0, 0], ["Ca", "4e", 0.2331, 0.64, 0.2166], ["Bi", "4e", 0.0165, 0.6469, 0.8401], ["Bi", "4e", 0.4138, 0.5404, 0.6326]], "relaxed_in": "r²SCAN+rVV10", "starting_structure": "a calculated one from the Alexandria database"}, "values": {"net_doping_per_cm3": [1e+18, 1e+19, 1e+20, 1e+21], "seebeck_coefficient_microvolt_per_K": {"300 K": [-305, -384, -216, -88], "600 K": [150, 80, -252, -134], "900 K": [110, 100, -26, -145]}, "seebeck_coefficient_with_scattering_by_density_of_states_microvolt_per_K": {"300 K": [-22, -250, -82, -36], "600 K": [214, 204, -57, -93], "900 K": [160, 160, 134, -112]}, "seebeck_coefficient_by_axis_microvolt_per_K": {"best conducting": {"300 K": [-472, -409, -236, -97], "600 K": [277, 257, -307, -138], "900 K": [206, 206, -185, -152]}, "second": {"300 K": [-232, -352, -180, -47], "600 K": [133, -30, -180, -113], "900 K": [103, 82, 158, -126]}, "third": {"300 K": [-40, -350, -192, -86], "600 K": [-80, -30, -131, -136], "900 K": [-99, -94, 28, -130]}}, "conductivity_over_relaxation_time_1e18_per_ohm_m_s": {"300 K": [0.029, 0.2, 1.7, 9.6], "600 K": [0.75, 0.67, 1.2, 8.6], "900 K": [2.5, 2.4, 2.1, 7.6]}, "conductivity_over_relaxation_time_by_axis_1e18_per_ohm_m_s": {"best conducting": {"300 K": [0.044, 0.34, 3.0, 20], "600 K": [0.96, 0.77, 2.2, 18], "900 K": [3.3, 3.1, 2.9, 16]}, "second": {"300 K": [0.023, 0.15, 1.2, 4.4], "600 K": [0.83, 0.77, 0.68, 3.8], "900 K": [2.8, 2.7, 2.1, 3.5]}, "third": {"300 K": [0.021, 0.11, 0.81, 3.9], "600 K": [0.47, 0.47, 0.62, 3.7], "900 K": [1.4, 1.4, 1.5, 3.4]}}, "undoped_seebeck_coefficient_microvolt_per_K": {"300 K": 212, "600 K": 157, "900 K": 111}, "undoped_seebeck_coefficient_with_scattering_by_density_of_states_microvolt_per_K": {"300 K": 321, "600 K": 215, "900 K": 160}, "undoped_seebeck_coefficient_by_axis_microvolt_per_K": {"best conducting": {"300 K": 155, "600 K": 278, "900 K": 206}, "second": {"300 K": 413, "600 K": 146, "900 K": 105}, "third": {"300 K": -2, "600 K": -80, "900 K": -100}}, "undoped_conductivity_over_relaxation_time_1e18_per_ohm_m_s": {"300 K": 0.027, "600 K": 0.76, "900 K": 2.5}, "undoped_conductivity_over_relaxation_time_by_axis_1e18_per_ohm_m_s": {"best conducting": {"300 K": 0.031, "600 K": 0.98, "900 K": 3.3}, "second": {"300 K": 0.03, "600 K": 0.84, "900 K": 2.8}, "third": {"300 K": 0.02, "600 K": 0.47, "900 K": 1.4}}, "undoped_carriers_of_each_sign_per_cm3": {"300 K": 3.7e+17, "600 K": 1.5e+19, "900 K": 6.4e+19}, "fermi_level_above_the_conduction_band_bottom_eV": {"300 K": [-0.1, -0.04, 0.02, 0.11], "600 K": [-0.16, -0.14, -0.06, 0.09], "900 K": [-0.18, -0.18, -0.12, 0.06]}, "conductivity_mass_in_electron_masses": {"300 K": [1.4, 1.4, 1.7, 2.9], "600 K": [2.5, 2.5, 2.6, 3.3], "900 K": [3.2, 3.2, 3.3, 3.8]}, "seebeck_mass_in_electron_masses": {"300 K": [2.0, 2.1, 2.4, 3.1], "600 K": [2.6, 2.6, 2.6, 2.6], "900 K": [2.3, 2.3, 2.3, 2.1]}, "highest_power_factor_over_relaxation_time_1e10_W_per_m_K2_s": {"300 K": 9.0, "600 K": 16, "900 K": 16}, "doping_at_that_power_factor_per_cm3": {"300 K": 3e+20, "600 K": 6e+20, "900 K": 9e+20}, "seebeck_coefficient_at_that_power_factor_microvolt_per_K": {"300 K": -149, "600 K": -167, "900 K": -150}, "gap_of_these_bands_eV": 0.22}, "ground_state": {"method": "r²SCAN+rVV10", "program": "dft", "energy_above_hull_meV_per_atom": 0, "magnetic_order": "none"}, "notes_on_the_results": {"notes": ["The undoped crystal's own electrons and holes change the coefficient by 10 μV/K or more up to 10¹⁸ per cm³ at 300 K, up to 10²⁰ at 600 K and up to 10²⁰ at 900 K, and the second set's often at heavier doping and lower temperature too. Those values, of which some even have their sign reversed, hang on the gap, and on giving electrons and holes the same relaxation time. r²SCAN usually makes a gap too narrow. HSE06 gives these bands a gap of 0.31 eV.", "The bands have a gap of 0.22 eV, against a gap of 0.45 eV without spin–orbit coupling.", "Within 0.3 eV of their bottom, the conduction bands have minima at a point near k = (0.27, 0, −0.38) (2 valleys) and at the zone-boundary point k = (0.5, 0, 0) (one valley, 0.05 eV higher). Here k is in the reciprocal axes of the conventional cell. Valleys with a barrier of under 15 meV between them count as one. Where two bands cross, the interpolation can make the crossing look like a valley.", "The sums count the calculated bands' states within 1.2 eV of the band edges, with BoltzTraP2's limit on the Fermi function's argument (fd._FD_XMAX) set to 60. For the second set, our script finds the mean squared velocity at each energy in bins of 0.005 meV, on up to eight randomly shifted k-meshes.", "BoltzTraP2 interpolated the bands from 1,071 k-points that symmetry leaves distinct, and misses further points near the edges by about 1 meV. The crystal's lattice planes lie up to 9.3 Å apart, so each k-point near a band edge was put on a line of 16 across the zone, at right angles to those planes. As a check, the sums were repeated with lines of half as many, and with a Fourier series that is smoother from one line to the next, and on a coarser mesh of the interpolated bands, each time with other random shifts. That changes the given tables of Seebeck coefficients and conductivities by 4% or less, with a coefficient's size taken as at least 86 μV/K and at most 500."]}, "run_times": {"this_property": ["r²SCAN single point (18 atoms, 16 k-points): 17 s on 4 vCPUs (AMD EPYC).", "r²SCAN single point (18 atoms, 60 k-points): 14 s on 16 vCPUs (AMD EPYC).", "r²SCAN single point with band energies, 4 runs (18 atoms, 40 k-points): from 10 s (bands at 11 k-points) to 30 s (bands at 89 k-points) on 16 vCPUs (AMD EPYC), summing to 65 s.", "r²SCAN+SOC single point with band energies, 3 runs (18 atoms, 36 k-points): from 26 s (bands at 24 k-points) to 6.5 min (bands at 146 k-points) on 16 vCPUs, summing to 10 min.", "r²SCAN+SOC single point with band energies, 5 runs (18 atoms, 36 k-points): from 6.0 min (bands at 168 k-points) to 28 min (bands at 169 k-points) on 16 vCPUs (Intel Xeon), summing to 62 min.", "BoltzTraP2, band interpolation and Boltzmann transport, 4 runs (18 atoms, 13 bands): from 11 s (561 irreducible k-points) to 26 s (1,071 irreducible k-points) on 4 vCPUs (Intel Xeon), summing to 66 s.", "BoltzTraP2, band interpolation and search for valleys (18 atoms, 13 bands, 234 irreducible k-points): 1 s on 4 vCPUs (AMD EPYC).", "Together these used 20 vCPU-hours."]}}